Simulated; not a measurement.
{"title": "On β-ZrF₄(100) with one added ZrF₄ unit, one Zr atom takes 1 H in exchange for the surface's halide", "sort": "ligand exchange", "process": "A model of a step in thermal atomic layer etching. Materials and reagents are varied systematically, so this pair needn't be a known or workable etch.", "surface": "β-ZrF₄(100) with one added ZrF₄ unit. The reacting atom is the added Zr. As prepared it has 6 F as neighbours, of which 2 F are terminal. But the starting surface here is a rebuilt form that a search found, 0.06 eV below the prepared one in r²SCAN+rVV10, in which the Zr atom has 6 F as neighbours.", "notation": "Each energy is that of its equation's right side less the left, so it's negative where energy is released. What isn't in square brackets is a gas.", "series": [{"series": "On fluorides and fluorinated surfaces, a metal atom takes 1 H in exchange for the surface's halide", "what_changes": "the surface", "here": "β-ZrF₄(100) with one added ZrF₄ unit"}, {"series": "On surfaces of ZrF₄, a metal atom takes 1 H in exchange for the surface's halide", "what_changes": "the face or the site", "here": "β-ZrF₄(100) with one added ZrF₄ unit"}, {"series": "On β-ZrF₄(100) with one added ZrF₄ unit, one Zr atom takes 1 of an anionic ligand in exchange for the surface's halide", "what_changes": "the ligand", "here": "H"}, {"series": "On β-ZrF₄(100) with one added ZrF₄ unit, one Zr atom takes one H after another", "what_changes": "their number", "here": 1}], "method": {"slab": "The slab was cut from the crystal, at r²SCAN+rVV10's lattice, as a stoichiometric and nonpolar one whose ending the learned potential PET-MAD chose. Both its sides were relaxed in r²SCAN+rVV10 before its lowest atoms were held. One formula unit was then put on top, in the lowest place that the potential found, as a model of a rough surface. A search with that potential then led to a lower form of its top, which DFT confirmed and relaxed. For this record DFT relaxed all but the 54 held atoms of the slab's 165 (Zr₃₃F₁₃₂), in a periodic cell of 12.59 by 12.59 Å at 75° (1.54 nm²) that is 35 Å high.", "dft": "Plane-wave PAW DFT in our DFT code, with a cutoff of 570 eV (around which the plane waves fade out), the Γ point alone, Gaussian smearing of 0.02 eV and a dipole correction. Each gas is one molecule in a box, at the same cutoff. Structures were converged on r²SCAN+rVV10's own forces, to 0.03 eV/Å unless a doubt says otherwise, by our optimiser, in which a learned potential only chooses the next point. Each energy is then a single point with a search for lower electronic states, magnetic ones included. The values in HSE06-D3(BJ), rev-vdW-DF2, RPBE and ωB97M-V are such single points on r²SCAN+rVV10's structures, and not those methods' own minima or saddles. RPBE has no dispersion term, so can put a state that dispersion binds, as it does a large adsorbed molecule, far too high.", "search": "Each changed surface was searched with the potential PET-MAD-S 1.6, learned from r²SCAN without spin, with D3(BJ) added, in 144 to 480 relaxations from random starts, short hot dynamics, ligands placed anew and hops of anions. Only forms in which every ligand is whole and bonded to the reacting atom, and no other metal atom has moved by over 1.6 Å, were counted. Those counts include a deeper search, from new starts and with more moves of anions, for the surface without its Zr atom and 4 F. For the surface with 1 H on its Zr atom and 1 F fewer, DFT also relaxed a form that was found from another start, or on the matching slab of Hf. The vacancy was also searched without the limit on moves, which gained 0.1 eV at most. More starts were then made from these states' forms and their relatives' (with other ligands, or more or fewer, on this slab or a like one), and most were first relaxed and ranked with a second learned potential. Such a start led DFT to the given form of [the starting surface]. This record's counts and times leave out that ranking, and the starts that weren't kept. Molecules' shapes and spins were searched with the learned potential OrbMol-v2. DFT relaxed the lowest one or few of each, and its own lowest is given. A lower form may exist.", "crystal": "The bulk crystal is ZrF₄ in the space group C2/c, relaxed in r²SCAN+rVV10, with a 3×3×4 mesh of k-points."}, "known_errors": ["This sort missed our check against the temperatures at which chlorosilanes and TiCl₄ begin to etch fluoride powders, which tests only an order. Over 17 cases, the energy of an atom's whole removal from one flat face in r²SCAN+rVV10 put 28 of 38 like pairs (74%) in the measured order, where the mark was 75% and chance gives 50%. Those cases rest on seven slabs, and no other ligand or sort of surface was tested.", "A search with twice the effort and another seed led DFT to a form of one of the changed surfaces over 0.1 eV lower in 11 of 46 repeated cases (by up to 1.33 eV). Those repeats were made without any deeper search. On halides, slabs with 1.5 to 2.1 times the atoms changed 12 cases' energies by 0.076 eV on average (2.1% of their mean size), and by at most 0.22. VASP, on the same structures and where it found the same total moments, changed 26 cases' energies by 0.035 eV on average (1.3% of their mean size), and by at most 0.18. A finer k-mesh changed 24 cases' energies by 0.007 eV on average (0.2% of their mean size), and by at most 0.08.", "With two or more ligands on the atom, one search alone can miss a far lower form. ", "Molecules and crystals passed our check of the changes between like cases, against measured or tabulated enthalpies, which include the vibrations that these energies lack. r²SCAN+rVV10's mean errors, with their shares of the enthalpies' mean size, were 0.17 eV (5%) for 19 sublimations of halides, 0.10 eV (9%) for 13 gaseous dimers and adducts, 0.31 eV (33%) for 9 gas reactions that each exchange two to four F for Cl (half of it from InF₃ alone) and 0.33 eV (35%) for 4 reactions that form gaseous acetylacetonates. In the first two groups its values mostly lie above the enthalpies. On r²SCAN+rVV10's structures the four shares were 4, 8, 50 and 52% in HSE06-D3(BJ); 11, 10, 39 and 46% in rev-vdW-DF2; 43, 42, 41 and 53% in RPBE; 4, 5, 35 and 24% in ωB97M-V.", "Energies are electronic ones, extrapolated to no smearing, with no zero-point, thermal or entropy terms and no spin–orbit coupling. They hold for this slab and coverage, and the slab's size wasn't varied for this case.", "These are differences between minima. No barrier was calculated, nor any decomposition of the ligands, and each gas is the one written molecule, though some would condense or form larger ones."], "values": [{"quantity": "energy to take up the last ligand from its acid", "definition": "[the starting surface] + H₂ → [the surface with 1 H on its Zr atom and 1 F fewer] + HF", "eV": {"r²SCAN+rVV10": 2.11, "HSE06-D3(BJ)": 1.78, "rev-vdW-DF2": 1.95, "RPBE": 1.69, "ωB97M-V": 2.06}, "agreement": "The 4 methods with dispersion agree on the sign, and span 0.33 eV, or 16% of r²SCAN+rVV10's value. RPBE, without dispersion, has the same sign as r²SCAN+rVV10."}, {"quantity": "energy for the atom to leave with its ligands", "definition": "[the surface with 1 H on its Zr atom and 1 F fewer] → [the surface without its Zr atom and 4 F] + ZrHF₃", "eV": {"r²SCAN+rVV10": 2.24, "HSE06-D3(BJ)": 1.82, "rev-vdW-DF2": 1.46, "RPBE": -0.45, "ωB97M-V": 2.17}, "agreement": "The 4 methods with dispersion agree on the sign, and span 0.78 eV, or 35% of r²SCAN+rVV10's value. RPBE, without dispersion, has the opposite sign to r²SCAN+rVV10."}, {"quantity": "energy for the atom to leave as its plain halide", "definition": "[the starting surface] → [the surface without its Zr atom and 4 F] + ZrF₄", "eV": {"r²SCAN+rVV10": 2.1, "HSE06-D3(BJ)": 1.54, "rev-vdW-DF2": 1.21, "RPBE": -0.87, "ωB97M-V": 2.12}, "agreement": "The 4 methods with dispersion agree on the sign, and span 0.91 eV, or 43% of r²SCAN+rVV10's value. RPBE, without dispersion, has the opposite sign to r²SCAN+rVV10."}, {"quantity": "energy of the whole removal from this site", "definition": "[the starting surface] + H₂ → [the surface without its Zr atom and 4 F] + ZrHF₃ + HF", "eV": {"r²SCAN+rVV10": 4.35, "HSE06-D3(BJ)": 3.6, "rev-vdW-DF2": 3.41, "RPBE": 1.24, "ωB97M-V": 4.23}, "agreement": "The 4 methods with dispersion agree on the sign, and span 0.94 eV, or 22% of r²SCAN+rVV10's value. RPBE, without dispersion, has the same sign as r²SCAN+rVV10."}, {"quantity": "energy of the whole removal from the bulk crystal", "definition": "[one Zr atom's share of the bulk crystal] + H₂ → ZrHF₃ + HF", "eV": {"r²SCAN+rVV10": 4.84, "HSE06-D3(BJ)": 4.35, "rev-vdW-DF2": 4.09, "RPBE": 2.48, "ωB97M-V": 4.73}, "agreement": "The 4 methods with dispersion agree on the sign, and span 0.75 eV, or 15% of r²SCAN+rVV10's value. RPBE, without dispersion, has the same sign as r²SCAN+rVV10."}, {"quantity": "energy to take up the last ligand from another reagent", "definition": "[the starting surface] + SiH₄ → [the surface with 1 H on its Zr atom and 1 F fewer] + SiH₃F", "eV": {"r²SCAN+rVV10": 0.95, "HSE06-D3(BJ)": 0.78, "rev-vdW-DF2": 0.85, "RPBE": 0.72, "ωB97M-V": 0.96}, "agreement": "The 4 methods with dispersion agree on the sign, and span 0.18 eV, or 19% of r²SCAN+rVV10's value. RPBE, without dispersion, has the same sign as r²SCAN+rVV10."}, {"quantity": "energy of the whole removal from this site by that reagent", "definition": "[the starting surface] + SiH₄ → [the surface without its Zr atom and 4 F] + ZrHF₃ + SiH₃F", "eV": {"r²SCAN+rVV10": 3.19, "HSE06-D3(BJ)": 2.6, "rev-vdW-DF2": 2.31, "RPBE": 0.26, "ωB97M-V": 3.13}, "agreement": "The 4 methods with dispersion agree on the sign, and span 0.88 eV, or 28% of r²SCAN+rVV10's value. RPBE, without dispersion, has the same sign as r²SCAN+rVV10."}], "notes": ["HSE06-D3(BJ), rev-vdW-DF2 and above all RPBE put the prepared surface below the rebuilt one, which shifts their values wherever only one side is rebuilt.", "In the search for the surface with 1 H on its Zr atom and 1 F fewer, the learned potential met a form 2.85 eV below the given one, in which a ligand broke up or bonded to another atom than a metal's, and which DFT didn't calculate. That potential is unreliable where electrons pass to such a metal: it put a hydride on ZrF₄ 2.2 eV lower with its H moved to an F, which in r²SCAN+rVV10 is 2.7 eV higher.", "With 1 H, 1 H lies under the surface, and no way there was calculated. So that state's energy isn't that of binding on top."], "states": {"about": "All of these are r²SCAN+rVV10's, unless a key names another method. An atom's number is its place in the cell, and a bonded neighbour is any atom within about 1.3 times the sum of the covalent radii. A slab's gap and edges are those of the whole thin slab at its k-points, surface states and underside included, so they aren't the material's own. Where a molecule has no bound empty level, its LUMO is a state of its box. The dipole is the whole cell's, and is positive where its positive end is on top. Numbers differ from state to state. Positions are those of the reacting atom, its ligands and their bonded neighbours, or of the atoms around a vacancy, with the vacuum along +z.", "each": [{"state": "the starting surface", "formula": "Zr₃₃F₁₃₂", "other_starts_relaxed_by_dft_lie_higher_by_eV": [0.06], "bonded_neighbours_Å": {"Zr161": "F164 1.88, F146 2.00, F165 2.04, F162 2.07, F141 2.07, F163 2.08"}, "bonds_that_tie_it_to_the_surface_Å": {"Zr161": [2.0, 2.04, 2.07, 2.07, 2.08]}, "bader_charges_e": {"Zr161": 2.88}, "gap_eV": {"r²SCAN+rVV10": 5.35, "HSE06-D3(BJ)": 6.89}, "band_edges_from_the_vacuum_eV": {"r²SCAN+rVV10": {"highest_filled": -10.2, "lowest_empty": -4.84}, "HSE06-D3(BJ)": {"highest_filled": -11.37, "lowest_empty": -4.48}}, "dipole_e_Å": 0.36, "positions_Å": "F141 9.02 8.54 17.37; F146 10.94 7.50 18.76; Zr161 9.47 8.69 19.39; F162 7.69 9.72 19.18; F163 10.50 10.39 18.79; F164 9.75 8.88 21.24; F165 8.31 7.00 19.41"}, {"state": "the surface with 1 H on its Zr atom and 1 F fewer", "formula": "Zr₃₃HF₁₃₁", "other_starts_relaxed_by_dft_lie_higher_by_eV": [0.25, 0.26, 0.32, 0.35], "bonded_neighbours_Å": {"Zr161": "F163 1.88, F146 1.98, F164 2.03, F141 2.04, F162 2.06, H165 2.08"}, "bonds_that_tie_it_to_the_surface_Å": {"Zr161": [1.98, 2.03, 2.04, 2.06]}, "ligands'_bonds_to_metal_atoms_Å": ["H: H165–Zr22 2.00, H165–Zr161 2.08"], "rise_from_its_starting_place_Å": -0.11, "bader_charges_e": {"Zr161": 2.82, "H165": -0.55}, "gap_eV": {"r²SCAN+rVV10": 3.96, "HSE06-D3(BJ)": 5.06}, "band_edges_from_the_vacuum_eV": {"r²SCAN+rVV10": {"highest_filled": -8.76, "lowest_empty": -4.81}, "HSE06-D3(BJ)": {"highest_filled": -9.51, "lowest_empty": -4.45}}, "dipole_e_Å": 0.39, "positions_Å": "Zr22 8.88 8.40 15.27; F141 7.76 9.75 19.01; F146 10.92 7.47 18.67; Zr161 9.48 8.69 19.28; F162 10.53 10.39 18.76; F163 9.70 8.85 21.14; F164 8.30 7.04 19.32; H165 9.05 8.47 17.26"}, {"state": "H₂", "formula": "H₂", "bonded_neighbours_Å": {"H1": "H2 0.74"}, "bader_charges_e": {"H1": 0.0, "H2": 0.0}}, {"state": "HF", "formula": "HF", "bonded_neighbours_Å": {"H1": "F2 0.92"}, "bader_charges_e": {"H1": 0.72, "F2": -0.72}}, {"state": "the surface without its Zr atom and 4 F", "formula": "Zr₃₂F₁₂₈", "other_starts_relaxed_by_dft_lie_higher_by_eV": [0.28], "bonded_neighbours_Å": {"F141": "Zr21 1.88", "F160": "Zr23 1.87", "Zr21": "F141 1.88, F142 1.91, F114 2.12, F111 2.14, F127 2.17, F110 2.21, F128 2.25", "Zr30": "F147 1.87, F128 2.02, F117 2.04, F134 2.04, F139 2.05, F109 2.12", "Zr26": "F148 1.87, F118 2.07, F122 2.08, F120 2.08, F125 2.10, F126 2.15, F121 2.20", "Zr22": "8 F at 2.07 to 2.14"}, "gap_eV": {"r²SCAN+rVV10": 5.56, "HSE06-D3(BJ)": 7.06}, "dipole_e_Å": 0.02, "positions_Å": "Zr21 5.99 9.62 17.95; Zr22 8.85 8.41 15.14; Zr26 12.36 7.21 17.04; Zr30 7.30 5.73 17.91; F141 6.92 10.15 19.50; F160 11.33 11.30 18.92"}, {"state": "ZrHF₃", "formula": "ZrHF₃", "bonded_neighbours_Å": {"Zr1": "H2 1.85, F4 1.89, F5 1.89, F3 1.89"}, "bader_charges_e": {"Zr1": 2.6, "H2": -0.54, "F3": -0.69, "F4": -0.69, "F5": -0.69}, "homo_lumo_gap_eV": {"r²SCAN+rVV10": 5.4, "HSE06-D3(BJ)": 6.43}, "positions_Å": "Zr1 8.40 8.31 8.09; H2 6.68 7.88 8.63; F3 9.31 6.68 7.78; F4 8.25 9.33 6.50; F5 9.20 9.30 9.49"}, {"state": "ZrF₄", "formula": "ZrF₄", "bonded_neighbours_Å": {"Zr1": "F5 1.90, F3 1.90, F2 1.90, F4 1.90"}, "bader_charges_e": {"Zr1": 2.75, "F5": -0.69}}, {"state": "SiH₄", "formula": "SiH₄", "bonded_neighbours_Å": {"Si1": "H2 1.48, H4 1.48, H3 1.48, H5 1.48"}, "bader_charges_e": {"Si1": 2.77, "H5": -0.69}}, {"state": "SiH₃F", "formula": "SiH₃F", "bonded_neighbours_Å": {"Si1": "H3 1.48, H2 1.48, H4 1.48, F5 1.60"}, "bader_charges_e": {"Si1": 2.96, "H4": -0.7, "F5": -0.87}}]}, "run_times": ["r²SCAN+rVV10 relaxation in our DFT code, with the learned potential PET-MAD choosing the steps, 11 runs (160 to 165 atoms): 61 to 189 s each on 16 vCPUs (AMD EPYC, AMD EPYC 9755, Intel Xeon).", "r²SCAN+rVV10 single point in our DFT code, with a search for lower electronic states, 11 runs (160 to 165 atoms): 142 to 325 s each on 16 vCPUs (AMD EPYC, AMD EPYC 9755, Intel Xeon, Intel Xeon 6975P-C).", "search for low forms with the learned potential PET-MAD and D3(BJ), 5 runs (160 to 165 atoms): 1,914 to 4,687 s each on 16 vCPUs (AMD EPYC, Intel Xeon).", "search for low forms with the learned potential PET-MAD and D3(BJ) (165 atoms): 3,458 s on 32 vCPUs (AMD EPYC).", "rev-vdW-DF2 single point in our DFT code, with a search for lower electronic states, 4 runs (160 to 165 atoms): 96 to 458 s each on 16 vCPUs (AMD EPYC, AMD EPYC 9755, Intel Xeon).", "RPBE single point in our DFT code, with a search for lower electronic states, 4 runs (160 to 165 atoms): 63 to 146 s each on 16 vCPUs (AMD EPYC, AMD EPYC 9755).", "HSE06-D3(BJ) single point in our DFT code, with a search for lower electronic states, 2 runs (165 atoms): 23 to 26 s each on one H100.", "ωB97M-V single point in our DFT code, with a search for lower electronic states, 2 runs (165 atoms): 76 to 79 s each on one H100.", "search for a molecule's low forms with the learned potential OrbMol-v2, 6 runs (2 to 5 atoms): 13 to 16 s each on 8 vCPUs (AMD EPYC, Intel Xeon).", "r²SCAN+rVV10 relaxation of a molecule in our DFT code, with the learned potential OrbMol-v2 choosing the steps, 6 runs (2 to 5 atoms): 10 to 37 s each on 16 vCPUs (AMD EPYC, Intel Xeon).", "r²SCAN+rVV10 single point of a molecule in our DFT code, with a search for lower electronic states, 6 runs (2 to 5 atoms): 32 to 117 s each on 8 vCPUs (AMD EPYC, Intel Xeon).", "rev-vdW-DF2 single point of a molecule in our DFT code, with a search for lower electronic states, 6 runs (2 to 5 atoms): 16 to 57 s each on 8 vCPUs (AMD EPYC, Intel Xeon).", "RPBE single point of a molecule in our DFT code, with a search for lower electronic states, 6 runs (2 to 5 atoms): 8 to 31 s each on 8 vCPUs (AMD EPYC, Intel Xeon).", "HSE06-D3(BJ) single point of a molecule in our DFT code, with a search for lower electronic states, 5 runs (2 to 5 atoms): 19 to 55 s each on 8 vCPUs (AMD EPYC, Intel Xeon).", "ωB97M-V single point of a molecule in our DFT code, with a search for lower electronic states, 5 runs (2 to 5 atoms): 66 to 266 s each on 8 vCPUs (AMD EPYC, Intel Xeon).", "HSE06-D3(BJ) single point in our DFT code, with a search for lower electronic states, 2 runs (160 atoms): 21 to 22 s each on one H200.", "ωB97M-V single point in our DFT code, with a search for lower electronic states, 2 runs (160 atoms): 59 to 61 s each on one H200.", "HSE06-D3(BJ) single point of a molecule in our DFT code, with a search for lower electronic states (5 atoms): 12 s on one H200.", "ωB97M-V single point of a molecule in our DFT code, with a search for lower electronic states (5 atoms): 14 s on one H200.", "r²SCAN+rVV10 single point of the bulk crystal in our DFT code, with a search for lower electronic states (30 atoms): 18 s on 16 vCPUs (AMD EPYC).", "rev-vdW-DF2 single point of the bulk crystal in our DFT code, with a search for lower electronic states (30 atoms): 11 s on 16 vCPUs (AMD EPYC).", "RPBE single point of the bulk crystal in our DFT code, with a search for lower electronic states (30 atoms): 10 s on 16 vCPUs (AMD EPYC).", "HSE06-D3(BJ) single point of the bulk crystal in our DFT code, with a search for lower electronic states (30 atoms): 23 s on one H200.", "ωB97M-V single point of the bulk crystal in our DFT code, with a search for lower electronic states (30 atoms): 36 s on one H200."]}